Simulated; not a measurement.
{"film": "Ir", "face": "Ir(111)", "precursor": "Ir(acac)(CO)2", "co_reactants": ["HCHO"], "abbreviations": {"Hacac": "acetylacetone (enol), C5H8O2", "acac": "acetylacetonate, C5H7O2"}, "about": "A calculated cycle of thermal atomic layer deposition (ALD), in growth on one face of the film itself, so it says nothing of nucleation on another material. Its values are calculated, and use a measurement only where they say so. The precursor and the process may never have been tried, and volatility wasn't calculated. * marks an adsorbed species, (g) a gas and (s) a solid. Formulas show which atoms are joined, and no multiple bonds.", "caveat": "In rev-vdW-DF2's tests of this slab with Cl, CO and an adatom, a finer k-mesh than the energies' moved an energy of adsorption by up to 0.02 eV (1.0%), a wider cell (where the site was the same) by 0.05 eV (2.3%), and more held layers by 0.06 eV (2.9%), where the percentages are of those energies' mean size.", "series": ["Thermal ALD on Ir(111) with HCHO, in which the metal's precursor changes", "Thermal ALD on Ir(111) from Ir(acac)(CO)2, in which the co-reactant changes", "Thermal ALD from Ir(acac)(CO)2 and HCHO, in which the film or its face changes"], "conditions": "Ir(acac)(CO)2 at 10 Pa for 2 s, then HCHO at 100 Pa for 10 s, each followed by 5 s in vacuum.", "method": {"slab": "The slab was cut from the crystal at rev-vdW-DF2's lattice (a = 3.859 Å), and is 11.1 Å thick, with its lowest 67% of atoms held.", "dft": "Plane-wave PAW DFT in our DFT code. Each adsorbed fragment and each step was calculated alone on a slab about 11 to 14 Å wide. Learned potentials proposed poses and paths, and rev-vdW-DF2 gave the structures and the adsorbates' harmonic vibrations. r²SCAN+rVV10, optB88-vdW and RPBE are single points on those. optB88-vdW is close kin to rev-vdW-DF2, so their agreement shows little. RPBE has no dispersion, and can leave a molecule unbound on those structures, which acts as a false barrier to its landing, so its kinetics means little for bulky precursors.", "network": "The steps were listed by rule: the loss of each ligand, the scissions of small fragments, chosen transfers of H and of ligands, and the ways to volatile products. A step outside that list may be faster. A metal complex or silane that any of our cycles doses is taken only in the pose in which it lands, even where a step makes it on the face. Some have a form that is lower by 0.2 to about 2 eV, so such a step can be far too slow. A larger ligand breaks down only by the one or two routes that a rough search with the learned potential PET-MAD found easiest, and takes H in one order. That choice matters: for one Ru precursor, adding other cycles' carbon fragments cut the growth 7 to 600 times, and the precursor's own deposition thousands of times.", "rates": "Harmonic transition-state theory, on the adsorbates' own modes less a saddle's lowest, with those under 50 cm⁻¹ raised to that, and ideal gases with their full entropy. There's no tunnelling, and equivalent paths count once. Diffusion and a molecule's landing in its adsorbed state are assumed to have no barrier. An atom joins or leaves a solid, with no barrier, as a bare adatom. On a flat face a lone one usually lies well above the solid, so the last ligand may leave more easily at a real step or island. A metal atom can also do so with one of the face's O, as at a kink, and in a further run with one halogen. Either can give etching, which may or may not be real. Where DFT's layers of a compound film's own elements, or of Al or Zn, gather into islands, atoms also pass straight between those and the solids, which can speed etching as well as growth, though a step's values are a lone adatom's. Other atoms first have to leave theirs.", "simulation": "Our own mean-field rate equations, with 15 sites a nm² and nothing fitted to measurements, ran from the clean face for up to 100 cycles. Residues can go on building up for thousands, so even a growth that isn't marked as still changing may later fall, or stop. By-products never return, one with a metal, Si or B but no C or H leaves no faster than its vapour pressure in that functional allows (where it isn't also a reactant, and the calculated solids and 100 Pa of O2 can make it up; RPBE's is often many powers of ten above the others', and can give false etching), and the face keeps its structure. In a cycle, residues stay on top and block the face, and a solid that their chemical potentials favour is only noted. The precursor was also run by itself, on the steps that all its cycles on this face share, and once more with its metal's carbides, nitrides, oxides and phosphides free to grow and one atomic layer of the film within reach. Any carbon of its own can also become graphite, with no barrier, in a third such run, and in no other. In those three its own O, and its N except on a nitride, are crowded as its other fragments are. No other solid has a surface of its own, so the model can miss the growth of an oxide that ends a real window. The cycles ended sooner only where they repeated exactly, or were very slow to integrate. Any others are marked as still changing if their deposit varied by over 5% plus 0.005 atoms a nm² in the last 30, unless they swing. A swing's mean can depend on the time steps. Bare foreign adatoms that are under 1e-20 a site name no solid, unless the face also holds islands of them, or bare carbon chains.", "crowding": "A fragment's binding weakens as in DFT's layers of it, or of one with the same two or more atoms other than H, and steeply beyond the densest, which a small cell can make too sharp for a large ligand. Any other, and NH3, is raised by the layer's spreading pressure times its van der Waals footprint, and if it's volatile by at most its binding. Any attraction in DFT's layers is left out, unless single atoms gather into islands. A gas with a calculated vapour pressure counts as volatile above 1e-4 Pa, a sharp switch that can itself start or stop the growth. Only this cycle's own layers lend their curves, so another cycle on this face may crowd the same fragment differently. A molecule that may lie on top of the layer takes almost no room, so one that evaporates slowly can pile up past a layer. A metal complex's saddle is raised as its reactants are, and any other by the mean of its two sides. There are no hydrogen bonds between unlike species, so NH3 and H2O are hindered too much. In 5678 of our rev-vdW-DF2 calculations of a fragment or a saddle in a layer of another, made after this rule was chosen, the mean rise was 0.52 eV, and 0.80 eV by this rule, whose mean error was 0.50 eV (77% of the rises' mean size). 40% of those layers were of O, CO, Cl or F, and 75% on pure metals. A full layer can jam, since a step's products need their whole size in it, which can give a false lack of growth. Growth can be very sensitive to those sizes: making one residue 7% smaller cut one cycle's a hundredfold, and giving fragments that differ only in H their own sizes, in place of one, moved some onsets by over 200 K, in several functionals alike. The model also assumes that H crowds only H, that bare metal atoms crowd only each other, that a co-reactant's own O, N, halogen, Si, B, Al or Zn species crowd only each other (but for O beside a halide or oxide precursor), and that all the rest crowd each other. In DFT's layers those groups do crowd each other. The assumption stands in for a real layer's defects and for reactions on top of it, so the groups' amounts can add up to more than a real face holds. One further run has a single group. Where a layer was calculated in two cells, and its lone fragment binds more strongly in the wider one than in the narrower, that gain is left out, as is any smaller repulsion."}, "checks_against_measurements": ["This model missed our pass mark against published processes (70% of each outcome right, and temperatures within 50 K, better than guessing their median and 75% in order). So did an earlier version, whose cases guided its changes. It ran at its own doses, on flat faces, and is fitted to no case, but wasn't built blind to any. Growth counted, self-limited or not, at any temperature that the paper tried, unless one foreign solid stayed favoured. The figures are rev-vdW-DF2's. Its new cases are too few for a pass. Of 6 processes that grew the metal, it grew it in 3, but all of those are just old cases with one more dose. In 6 that grew an oxide or a nitride, it grew no metal, but nothing else either. For 7 precursors, its temperatures of decomposition were a mean 219 K from the published ones (42% of the absolute temperature; +162 K with its sign), or 120 K (23%; +40 K) if their carbon can become graphite, against 85 K for guessing their median. Many of the published ones are only upper bounds, and one is disputed. On the old cases, which are no test of the changes, it grew the metal in 19 of the 24 that did (RPBE in 4, and rev-vdW-DF2 in 2 if every adsorbate crowds every other), and wrongly in 3 of the 11 that didn't. It was off by 78 K (16%; +58 K) in 18 lowest reported temperatures of growth, against 47 K for guessing, and by 267 K (50%; +255 K) in 8 of decomposition, or 126 K (24%; +37 K) with graphite, against 86 K. Temperatures outside 50 to 650 °C count as those ends, and without graphite 9 of the 15 precursors didn't decompose below 650 °C. Most of the processes that grew the metal burn the ligands of Ru, Rh or Ir, and none confirms the model's growth from a chloride, or of a silicide or an aluminide.", "Against the tabulated enthalpies of 26 whole reactions of 12 precursors (halides, carbonyls and RuO₄), for each molecule of precursor, the mean absolute error was 1.57 eV (47% of the mean size) in rev-vdW-DF2, 1.59 (47%) in r²SCAN+rVV10, 1.94 (57%) in optB88-vdW and 1.76 (52%) in RPBE. Every one was too far uphill in every method, so the methods' spread doesn't show this error. VASP repeated three of them in all but RPBE, and was a further 0.05 to 0.36 eV uphill (2% to 13% of the error). In rev-vdW-DF2, 93 differences between them of over 0.3 eV (5.1 on average) were 15% off, and 95% had the right sign. So rev-vdW-DF2 missed our pass mark (0.5 eV and 15%). For 3 that burn two precursors' ligands, the mean absolute error was 5.53 eV (8.9% of the mean size) in rev-vdW-DF2, 4.46 (7.1%) in r²SCAN+rVV10, 5.67 (9.1%) in optB88-vdW and 4.88 (7.8%) in RPBE. So rev-vdW-DF2 missed our pass mark (the same).", "Against 15 barriers of small molecules on Ru, Rh, Ir and NiAl, derived from measurements (three are those of functionals that match molecular beams, one of them RPBE), the mean absolute error was 0.41 eV (46% of the mean size) in rev-vdW-DF2, 0.50 (55%) in r²SCAN+rVV10, 0.35 (39%) in optB88-vdW and 0.16 (18%) in RPBE. On average rev-vdW-DF2 put the 7 from the gas 0.56 eV (77%) too low, the 5 splittings on the surface 0.29 eV (31%) too low and the 3 recombinations 0.28 eV (22%) too high. In rev-vdW-DF2, 29 differences between them of over 0.2 eV (0.87 on average) were 58% off, and 86% had the right sign. So rev-vdW-DF2 missed our pass mark (0.2 eV and 25%, with differences under 50% off and 85% right in sign). RPBE met it. Trends between faces are barely tested. No measured case had a halogen, a precursor or a large ligand, or was on Mo or a silicide.", "Against 9 binding energies of H, O and small molecules on Ru, Rh and Ir, derived from measurements, the mean absolute error was 0.33 eV (29% of the mean size) in rev-vdW-DF2, 0.49 (43%) in r²SCAN+rVV10, 0.33 (29%) in optB88-vdW and 0.29 (25%) in RPBE. In rev-vdW-DF2, all of them were too strong. RPBE's error is mostly that of NH₃ and two alkanes, which it binds too weakly or not at all. In rev-vdW-DF2, 7 differences between them of over 0.2 eV (0.61 on average) were 25% off, and 100% had the right sign. So rev-vdW-DF2 missed our pass mark (0.2 eV and 25%, with differences under 50% off and 85% right in sign). Trends between faces are barely tested. No measured case had a halogen, a precursor or a large ligand, or was on Mo or a compound."], "this_network": {"fragments": 52, "steps": {"with a saddle": 79, "with an estimated top": 2}, "layers": 11}, "how_steps_are_given": "Each functional's list is the reaction energy and the barrier (electronic, in eV), and log10 of the rate constant per second at 200, 300 and 400 °C. All are for the bare face, and count from reactants that lie apart, so crowding changes them. A rate is the constant times each reactant's coverage, and a landing's is for one site at its dose's pressure. The bonds and the prefactor are rev-vdW-DF2's, and the prefactor goes with the electronic barrier at 300 °C. The lists of fastest steps rank only scissions, chosen transfers and desorption, and not additions or most other reverse steps, which may be faster.", "cycle": {"simulation": "rev-vdW-DF2's at 275 °C", "outcome": "self-limited growth, with solid C favoured", "its last cycle's balance for each Ir atom, to two figures, without traces but with side reactions, which an endless supply of gas can make huge": "Ir(acac)(CO)2(g) + 32000 HCHO(g) → Ir(s) + 0.1 CH2CO(g) + 1.3 C2H4(g) + 0.1 C2H2(g) + 32000 CO(g) + 32000 H2(g)", "route": "One closed route along that cycle's net flows, for one unit of Ir. Others run beside it, so its net reaction needn't be the balance. On balance this route takes up no HCHO.", "net": {"reaction": "Ir(acac)(CO)2(g) → Ir(s) + 3/2 C2H4(g) + 4 CO(g) + 1/2 H2(g)", "electronic energy, and free energy at 200, 300 and 400 °C with each gas at 1 bar, in eV": {"rev-vdW-DF2": [4.8, 0.73, -0.02, -0.76], "r²SCAN+rVV10": [5.2, 1.13, 0.39, -0.36], "optB88-vdW": [4.69, 0.62, -0.13, -0.87], "RPBE": [4.14, 0.07, -0.68, -1.42]}, "agreement": "The functionals disagree on the sign at 300 °C, where they differ by up to 1.07 eV, or 351% of its mean size.", "by_other_methods": {"about": "Enthalpy at 298 K, partly from measurement. The gases and the solid's free atoms are in each method, in Gaussians, with rev-vdW-DF2's vibrations. The atoms condense by their elements' measured enthalpies of sublimation (CRC Handbook, 2000), and a compound forms from its elements in rev-vdW-DF2. It has no spin–orbit coupling, whose lowering of a heavy atom would put deposition further downhill. No rate or simulation uses it. Against the tabulated enthalpies of 12 reductions of gaseous halides and oxides by H₂, the mean absolute error was 0.46 eV (20% of the mean size) in ωB97M-V, 0.55 (23%) in ωB97M(2) and 0.35 (15%) in CCSD(T). So ωB97M-V missed our pass mark (0.5 eV and 15%). On the 26 reactions by which the slabs' methods were checked, the mean absolute error was 0.72 eV (21% of the mean size) in ωB97M-V, 0.85 (25%) in ωB97M(2) and 0.32 (9.4%) in CCSD(T). On the 3 that burn ligands, the mean absolute error was 1.68 eV (2.7% of the mean size) in ωB97M-V, 1.68 (2.7%) in ωB97M(2) and 0.32 (2.1%) in CCSD(T) (on the 1 that gave a value). No scored case had Rh or Ir.", "enthalpy_at_25_°C_eV": {"CCSD(T)": 3.19, "ωB97M-V": 3.09, "ωB97M(2)": 3.81}}}, "doses": [{"dose": "Ir(acac)(CO)2", "sum": "Ir(acac)(CO)2(g) + C* → Ir(s) + 2 CH3C(C)O* + 2 CO(g) + 1/2 H2(g)", "steps": [{"step": "Ir(acac)(CO)2(g) → Ir(acac)(CO)2*", "rev-vdW-DF2": [-2.99, 0.0, 3.6, 3.6, 3.6], "r²SCAN+rVV10": [-3.57, 0.0, 3.6, 3.6, 3.6], "optB88-vdW": [-3.0, 0.0, 3.6, 3.6, 3.6], "RPBE": [-0.96, 0.0, 3.6, 3.6, 3.6]}, {"step": "Ir(acac)(CO)2* → Ir(acac)(CO)* + CO*", "rev-vdW-DF2": [-0.07, 0.42, 7.6, 8.3, 8.8], "r²SCAN+rVV10": [-0.07, 0.35, 8.3, 8.9, 9.4], "optB88-vdW": [-0.08, 0.45, 7.3, 8.1, 8.6], "RPBE": [-0.33, 0.79, 3.7, 5.1, 6.1], "bonds_at_the_saddle": "Ir–C 2.91 Å", "log10_prefactor": 12.0}, {"step": "Ir(acac)(CO)* → Ir(CO)* + acac*", "rev-vdW-DF2": [0.37, 0.75, 4.7, 6.1, 7.0], "r²SCAN+rVV10": [0.31, 0.64, 6.0, 7.1, 7.8], "optB88-vdW": [0.47, 0.78, 4.4, 5.8, 6.8], "RPBE": [0.86, 1.25, -0.5, 1.7, 3.3], "bonds_at_the_saddle": "Ir–O 2.97 Å", "log10_prefactor": 12.7}, {"step": "acac* → CH3C(O)CC(CH3)O* + H*", "rev-vdW-DF2": [-0.39, 0.5, 9.4, 10.2, 10.7], "r²SCAN+rVV10": [-0.48, 0.52, 9.2, 10.0, 10.5], "optB88-vdW": [-0.36, 0.51, 9.2, 10.0, 10.6], "RPBE": [-0.46, 0.32, 11.2, 11.7, 12.0], "bonds_at_the_saddle": "C–H 1.48 Å", "log10_prefactor": 14.5}, {"step": "CH3C(O)CC(CH3)O* → CH3C(C)O* + CH3CO*", "rev-vdW-DF2": [-0.19, 0.73, 5.0, 6.3, 7.1], "r²SCAN+rVV10": [-0.17, 0.74, 4.9, 6.2, 7.1], "optB88-vdW": [-0.17, 0.83, 4.0, 5.4, 6.4], "RPBE": [-0.48, 0.88, 3.5, 5.0, 6.0], "bonds_at_the_saddle": "C–C 1.90 Å", "log10_prefactor": 12.7}, {"step": "CH3CO* + C* → CH3C(C)O*", "rev-vdW-DF2": [0.16, 0.79, 4.0, 5.4, 6.4], "r²SCAN+rVV10": [0.36, 0.89, 3.0, 4.6, 5.7], "optB88-vdW": [0.11, 0.82, 3.7, 5.2, 6.3], "RPBE": [-0.12, 0.83, 3.6, 5.1, 6.2], "bonds_at_the_saddle": "C–C 1.96 Å", "log10_prefactor": 12.4}, {"step": "Ir(CO)* → Ir* + CO*", "rev-vdW-DF2": [0.11, 0.48, 7.4, 8.2, 8.8], "r²SCAN+rVV10": [0.08, 0.45, 7.6, 8.4, 9.0], "optB88-vdW": [0.12, 0.52, 6.9, 7.9, 8.5], "RPBE": [0.26, 0.73, 4.7, 6.0, 7.0], "bonds_at_the_saddle": "Ir–C 2.27 Å", "log10_prefactor": 12.4}, {"step": "CO* → CO(g)", "times": "2", "rev-vdW-DF2": [2.18, 2.18, -6.5, -2.7, 0.0], "r²SCAN+rVV10": [2.43, 2.43, -9.2, -4.8, -1.8], "optB88-vdW": [2.13, 2.13, -6.0, -2.3, 0.4], "RPBE": [1.8, 1.8, -2.5, 0.7, 2.9], "log10_prefactor": 16.5}, {"step": "2 H* → H2*", "times": "1/2", "rev-vdW-DF2": [0.96, 1.01, 4.0, 6.0, 7.3], "r²SCAN+rVV10": [1.18, 1.19, 2.2, 4.4, 6.0], "optB88-vdW": [0.88, 0.95, 4.7, 6.5, 7.8], "RPBE": [0.77, 0.93, 4.9, 6.7, 7.9], "bonds_at_the_saddle": "H–H 0.76 Å", "log10_prefactor": 14.9}, {"step": "H2* → H2(g)", "times": "1/2", "rev-vdW-DF2": [0.05, 0.05, 11.1, 11.0, 11.0], "r²SCAN+rVV10": [0.06, 0.06, 11.0, 10.9, 10.9], "optB88-vdW": [0.06, 0.06, 11.0, 10.9, 10.9], "RPBE": [-0.02, 0.0, 11.8, 11.6, 11.5], "log10_prefactor": 11.4}, {"step": "Ir* → Ir(s)", "reaction_energy_eV": {"rev-vdW-DF2": -1.83, "r²SCAN+rVV10": -1.93, "optB88-vdW": -1.73, "RPBE": -1.72}}]}, {"dose": "HCHO", "sum": "2 CH3C(C)O* → 3/2 C2H4(g) + 2 CO(g) + C*", "steps": [{"step": "CH3C(C)O* → CH3CO* + C*", "times": "2", "rev-vdW-DF2": [-0.16, 0.63, 5.1, 6.3, 7.0], "r²SCAN+rVV10": [-0.36, 0.52, 6.3, 7.2, 7.8], "optB88-vdW": [-0.11, 0.71, 4.3, 5.6, 6.5], "RPBE": [0.12, 0.95, 1.7, 3.4, 4.6], "bonds_at_the_saddle": "C–C 1.96 Å", "log10_prefactor": 11.8}, {"step": "CH3CO* → CH2CO* + H*", "times": "2", "rev-vdW-DF2": [0.23, 0.95, 3.2, 4.7, 5.8], "r²SCAN+rVV10": [0.11, 0.88, 3.9, 5.4, 6.4], "optB88-vdW": [0.33, 1.08, 1.8, 3.5, 4.8], "RPBE": [0.49, 1.19, 0.6, 2.6, 4.0], "bonds_at_the_saddle": "C–H 1.48 Å", "log10_prefactor": 13.1}, {"step": "CH2CO* → CHCO* + H*", "times": "2", "rev-vdW-DF2": [-0.23, 0.38, 10.8, 11.3, 11.7], "r²SCAN+rVV10": [-0.17, 0.45, 10.1, 10.7, 11.2], "optB88-vdW": [-0.22, 0.42, 10.3, 10.9, 11.4], "RPBE": [-0.35, 0.26, 12.1, 12.4, 12.6], "bonds_at_the_saddle": "C–H 1.43 Å", "log10_prefactor": 14.7}, {"step": "CHCO* → CO* + CH*", "times": "2", "rev-vdW-DF2": [-1.31, 0.41, 9.4, 10.1, 10.6], "r²SCAN+rVV10": [-1.49, 0.37, 9.9, 10.5, 10.9], "optB88-vdW": [-1.3, 0.44, 9.2, 9.9, 10.4], "RPBE": [-1.37, 0.39, 9.6, 10.3, 10.8], "bonds_at_the_saddle": "C–C 1.66 Å", "log10_prefactor": 13.7}, {"step": "CO* → CO(g)", "times": "2", "values": "as above"}, {"step": "C* + H* → CH*", "rev-vdW-DF2": [-0.47, 0.63, 6.5, 7.6, 8.4], "r²SCAN+rVV10": [-0.37, 0.68, 6.0, 7.2, 8.1], "optB88-vdW": [-0.5, 0.66, 6.2, 7.3, 8.2], "RPBE": [-0.54, 0.62, 6.6, 7.7, 8.5], "bonds_at_the_saddle": "C–H 1.53 Å", "log10_prefactor": 13.2}, {"step": "2 CH* → C2H2*", "times": "3/2", "rev-vdW-DF2": [0.63, 1.26, -0.6, 1.8, 3.5], "r²SCAN+rVV10": [0.71, 1.31, -1.2, 1.3, 3.0], "optB88-vdW": [0.56, 1.23, -0.3, 2.0, 3.6], "RPBE": [0.58, 1.23, -0.3, 2.0, 3.6], "bonds_at_the_saddle": "C–C 2.33 Å", "log10_prefactor": 12.9}, {"step": "C2H2* + H* → CH2CH*", "times": "3/2", "rev-vdW-DF2": [0.35, 0.67, 5.7, 6.9, 7.8], "r²SCAN+rVV10": [0.48, 0.69, 5.4, 6.7, 7.6], "optB88-vdW": [0.29, 0.71, 5.3, 6.6, 7.5], "RPBE": [0.29, 0.67, 5.7, 6.9, 7.8], "bonds_at_the_saddle": "C–H 1.37 Å", "log10_prefactor": 12.8}, {"step": "CH2CH* + H* → C2H4*", "times": "3/2", "rev-vdW-DF2": [0.17, 0.45, 8.0, 8.8, 9.4], "r²SCAN+rVV10": [0.25, 0.45, 8.0, 8.8, 9.4], "optB88-vdW": [0.08, 0.48, 7.6, 8.5, 9.2], "RPBE": [0.06, 0.45, 8.0, 8.8, 9.4], "bonds_at_the_saddle": "C–H 1.48 Å", "log10_prefactor": 12.7}, {"step": "C2H4* → C2H4(g)", "times": "3/2", "rev-vdW-DF2": [1.39, 1.39, 2.7, 5.1, 6.8], "r²SCAN+rVV10": [1.6, 1.6, 0.4, 3.2, 5.2], "optB88-vdW": [1.35, 1.35, 3.1, 5.5, 7.1], "RPBE": [0.61, 0.61, 11.0, 12.0, 12.7], "log10_prefactor": 17.3}]}]}, "competing_reactions": {"fastest_steps_of_each_reactant_and_ligand": {"Ir(acac)(CO)2*": [{"step": "Ir(acac)(CO)2* → Ir(acac)(CO)* + CO*", "values": "as above"}, {"step": "Ir(acac)(CO)2* → Ir(CH3C(O)CC(CH3)O)(CO)2* + H*", "rev-vdW-DF2": [-0.22, 1.02, 3.0, 4.6, 5.7], "r²SCAN+rVV10": [-0.32, 0.99, 3.4, 4.9, 6.0], "optB88-vdW": [-0.03, 1.22, 0.9, 2.8, 4.2], "RPBE": [0.31, 1.53, -2.5, 0.1, 1.9], "bonds_at_the_saddle": "C–H 1.48 Å", "log10_prefactor": 13.6}, {"step": "Ir(acac)(CO)2* → Ir(CO)2* + acac*", "note": "Its top is the highest of several saddles.", "rev-vdW-DF2": [0.35, 1.16, 0.5, 2.6, 4.1], "r²SCAN+rVV10": [0.35, 1.17, 0.5, 2.6, 4.0], "optB88-vdW": [0.43, 1.21, 0.0, 2.2, 3.7], "RPBE": [0.48, 1.47, -2.7, -0.1, 1.8], "bonds_at_the_saddle": "Ir–O 2.51 Å", "log10_prefactor": 12.8}, {"step": "Ir(acac)(CO)2* → Ir(acac)(CO)2(g)", "rev-vdW-DF2": [2.99, 2.99, -12.9, -7.4, -3.6], "r²SCAN+rVV10": [3.57, 3.57, -19.0, -12.5, -7.9], "optB88-vdW": [3.0, 3.0, -13.0, -7.5, -3.7], "RPBE": [0.96, 0.96, 8.7, 10.4, 11.5], "log10_prefactor": 18.9}], "HCHO*": [{"step": "HCHO* → HCO* + H*", "rev-vdW-DF2": [-0.62, 0.18, 11.6, 11.8, 12.0], "r²SCAN+rVV10": [-0.71, 0.21, 11.3, 11.6, 11.8], "optB88-vdW": [-0.61, 0.2, 11.4, 11.7, 11.9], "RPBE": [-0.69, 0.14, 12.0, 12.2, 12.3], "bonds_at_the_saddle": "C–H 1.15 Å", "log10_prefactor": 13.5}, {"step": "HCHO* → HCHO(g)", "rev-vdW-DF2": [1.08, 1.08, 7.0, 8.8, 10.0], "r²SCAN+rVV10": [1.33, 1.33, 4.3, 6.6, 8.1], "optB88-vdW": [1.03, 1.03, 7.5, 9.2, 10.4], "RPBE": [0.27, 0.27, 13.0, 13.1, 13.1], "log10_prefactor": 18.3}, {"step": "HCHO* → CH2* + O*", "rev-vdW-DF2": [-0.17, 0.98, 3.4, 5.2, 6.4], "r²SCAN+rVV10": [-0.21, 1.03, 2.9, 4.8, 6.1], "optB88-vdW": [-0.15, 0.95, 3.8, 5.5, 6.6], "RPBE": [-0.14, 0.98, 3.5, 5.2, 6.4], "bonds_at_the_saddle": "C–O 2.16 Å", "log10_prefactor": 13.8}], "acac*": [{"step": "acac* → CH3C(O)CC(CH3)O* + H*", "values": "as above"}, {"step": "acac* → CH3C(CH)O* + CH3CO*", "rev-vdW-DF2": [-0.71, 0.39, 9.1, 9.8, 10.3], "r²SCAN+rVV10": [-0.8, 0.41, 9.0, 9.7, 10.2], "optB88-vdW": [-0.7, 0.37, 9.3, 10.0, 10.4], "RPBE": [-0.94, 0.36, 9.5, 10.1, 10.6], "bonds_at_the_saddle": "C–C 2.10 Å", "log10_prefactor": 13.2}], "CO*": [{"step": "CO* → CO(g)", "values": "as above"}, {"step": "CO* → C* + O*", "rev-vdW-DF2": [1.25, 3.12, -20.5, -14.8, -10.8], "r²SCAN+rVV10": [1.18, 3.24, -21.8, -15.9, -11.8], "optB88-vdW": [1.36, 3.23, -21.7, -15.8, -11.7], "RPBE": [1.66, 3.49, -24.5, -18.1, -13.6], "bonds_at_the_saddle": "C–O 1.82 Å", "log10_prefactor": 12.6}]}, "the_precursor_alone": {"about": "One dose and purge of the precursor on the clean face at 400 °C, in rev-vdW-DF2's simulation.", "gases_given_off_less_taken_up_per_nm2": {"CO(g)": 46, "H2(g)": 26, "C2H2(g)": 14, "Ir(acac)(CO)2(g)": -12, "CH2CO(g)": 0.66}, "left_on_each_nm2": {"C*": 3.1, "CH*": 1.4, "C2*": 0.85, "CHC*": 0.3}, "one_of_its_routes": "Ir(acac)(CO)2(g) → Ir(s) + 3/2 C2H2(g) + 4 CO(g) + 2 H2(g)", "steps": [{"step": "Ir(acac)(CO)2(g) → Ir(acac)(CO)2*", "values": "as above"}, {"step": "Ir(acac)(CO)2* → Ir(acac)(CO)* + CO*", "values": "as above"}, {"step": "Ir(acac)(CO)* → Ir(acac)* + CO*", "rev-vdW-DF2": [-0.04, 0.33, 8.7, 9.2, 9.6], "r²SCAN+rVV10": [-0.18, 0.22, 9.8, 10.1, 10.4], "optB88-vdW": [0.06, 0.34, 8.5, 9.1, 9.5], "RPBE": [0.39, 0.83, 3.3, 4.8, 5.9], "bonds_at_the_saddle": "Ir–C 2.63 Å", "log10_prefactor": 12.1}, {"step": "Ir(acac)* → Ir(CH3C(O)CC(CH3)O)* + H*", "rev-vdW-DF2": [-0.18, 0.9, 5.1, 6.5, 7.6], "r²SCAN+rVV10": [-0.25, 0.91, 4.9, 6.4, 7.5], "optB88-vdW": [-0.1, 0.95, 4.4, 6.0, 7.2], "RPBE": [0.08, 1.09, 3.0, 4.9, 6.1], "bonds_at_the_saddle": "C–H 1.50 Å", "log10_prefactor": 14.4}, {"step": "Ir(CH3C(O)CC(CH3)O)* → Ir* + CH3C(O)CC(CH3)O*", "rev-vdW-DF2": [0.32, 0.93, 3.7, 5.5, 6.7], "r²SCAN+rVV10": [0.33, 0.97, 3.3, 5.1, 6.4], "optB88-vdW": [0.27, 0.83, 4.8, 6.3, 7.4], "RPBE": [0.18, 0.78, 5.3, 6.7, 7.8], "bonds_at_the_saddle": "Ir–O 2.68 Å", "log10_prefactor": 13.6}, {"step": "CH3C(O)CC(CH3)O* → CH3C(C)O* + CH3CO*", "values": "as above"}, {"step": "CH3C(C)O* → CH3CO* + C*", "values": "as above"}, {"step": "CH3CO* → CH2CO* + H*", "times": "2", "values": "as above"}, {"step": "CH2CO* → CHCO* + H*", "times": "2", "values": "as above"}, {"step": "CHCO* → CO* + CH*", "times": "2", "values": "as above"}, {"step": "CO* → CO(g)", "times": "4", "values": "as above"}, {"step": "C* + H* → CH*", "values": "as above"}, {"step": "2 CH* → C2H2*", "times": "3/2", "values": "as above"}, {"step": "C2H2* → C2H2(g)", "times": "3/2", "rev-vdW-DF2": [3.06, 3.06, -14.7, -9.2, -5.3], "r²SCAN+rVV10": [3.38, 3.38, -18.1, -12.0, -7.7], "optB88-vdW": [2.89, 2.89, -13.0, -7.7, -4.0], "RPBE": [2.31, 2.31, -6.8, -2.6, 0.3], "log10_prefactor": 17.7}, {"step": "2 H* → H2*", "times": "2", "values": "as above"}, {"step": "H2* → H2(g)", "times": "2", "values": "as above"}, {"step": "Ir* → Ir(s)", "values": "as above"}]}, "by_thermodynamics": {"about": "Each reactant's most favourable overall reaction by itself or with the film, whatever its rate, among the calculated solids and this network's gases, by rev-vdW-DF2's free energy at 300 °C.", "Ir(acac)(CO)2": {"reaction": "Ir(acac)(CO)2(g) → Ir(s) + 13/4 C(s) + 2 CO2(g) + 7/4 CH4(g)", "electronic energy, and free energy at 200, 300 and 400 °C with each gas at 1 bar, in eV": {"rev-vdW-DF2": [-2.57, -4.21, -4.52, -4.82], "r²SCAN+rVV10": [-2.59, -4.23, -4.54, -4.84], "optB88-vdW": [-2.44, -4.08, -4.39, -4.69], "RPBE": [-2.17, -3.81, -4.12, -4.43]}, "agreement": "The functionals agree on the sign at 300 °C, where they differ by up to 0.42 eV, or 10% of its mean size."}, "HCHO": {"reaction": "HCHO(g) → 1/2 CO2(g) + 1/2 CH4(g)", "electronic energy, and free energy at 200, 300 and 400 °C with each gas at 1 bar, in eV": {"rev-vdW-DF2": [-1.35, -1.21, -1.19, -1.17], "r²SCAN+rVV10": [-1.45, -1.31, -1.29, -1.28], "optB88-vdW": [-1.33, -1.19, -1.17, -1.15], "RPBE": [-1.36, -1.22, -1.21, -1.19]}, "agreement": "The functionals agree on the sign at 300 °C, where they differ by up to 0.12 eV, or 10% of its mean size."}}, "decomposition_in_the_gas": {"method": "Single points in Gaussian bases in our DFT code, on PBE0-D3(BJ) structures, for the single steps that a search with the learned potential OrbMol-v2 found likeliest. Saddles have transition-state theory's rates, and bonds that break without one a ceiling, from rejoining at every collision. The rates are for 10 Pa of the vapour in 100 Pa of N2, and are forward ones alone, so less is lost where the products rejoin. Surfaces, chains and routes of several steps aren't counted, and can be far faster. Against 5 measured rates of silanes' and aluminium alkyls' eliminations at high pressure, the rates were off by a mean factor of 18.1 in ωB97M-V, 19.8 in PBE0-D3(BJ) and 86.0 in r²SCAN-D4. As free-energy barriers, in ωB97M-V, 8 differences between them of over 0.2 eV (0.68 on average) were 29% off, and 100% had the right sign. So ωB97M-V missed our pass mark (tenfold, with differences under 50% off and 85% right in sign). No transition metal's rate was checked, nor the slowing at low pressure. These rates aren't in the simulation.", "Ir(acac)(CO)2": {"fastest_at_400_°C": "Ir(acac)(CO)2 → Ir(acac)(CO) + CO", "log10 of a ceiling on the calculated channels' forward rate per second at 200, 300 and 400 °C": {"ωB97M-V": [-11.7, -6.4, -2.7], "PBE0-D3(BJ)": [-14.8, -9.0, -5.0], "r²SCAN-D4": [-15.8, -9.8, -5.7], "ωB97M(2)": [-13.8, -8.1, -4.2], "CCSD(T)": [-12.9, -7.4, -3.6]}}, "HCHO": {"fastest_at_400_°C": "HCHO → CO + H2", "log10 of the calculated channels' forward rate per second at 200, 300 and 400 °C": {"ωB97M-V": [-27.2, -20.6, -16.0], "PBE0-D3(BJ)": [-26.6, -20.1, -15.5], "r²SCAN-D4": [-25.1, -18.9, -14.5], "ωB97M(2)": [-28.1, -21.3, -16.5], "CCSD(T)": [-27.1, -20.5, -15.9]}}}}, "simulated_growth": {"about": "Simulated every 25 °C. Growth is the metal's atoms a nm² in the last cycle, and counts from 0.15. It's unlimited, as in chemical vapour deposition, if it's over 30 or if a dose of the precursor by itself still deposits over a quarter as much after 200 to 1,900 s of it, on the shared steps, which lack any traps or routes that this cycle's add. That deposit may then still be changing, by tenfold or more. What one reactant deposits otherwise is named at about that share, and etching is a net loss of the metal. Such rates assume an endless supply of gas. Self-limited growth needn't be saturated, since the cycle may clear the residues that stop a reactant by itself. A window is where growth is self-limited, the metal's share of the deposit is within 9 at.% of the film's, the precursor doesn't go on depositing with its residues, and no foreign solid is named. One is named only if it's favoured at the end of every dose (in unlimited growth, of the precursor's), among the elements and the incomplete set of compounds, nearly all binary, that were calculated. The face also has to hold over one atom a nm² of each of its foreign elements, even if only in whole ligands, so a solid may be favoured within a window too. Of several, the one that gains most for each of its atoms is named, though another may be more stable. All four functionals put every checked deposition from a halide, a carbonyl or RuO4 too far uphill, by about half of its enthalpy's mean size, so a lack of growth, or etching, may be false even where they agree.", "doubt": "The precursor's carbon has no sink in the model's main runs, so any that stays shuts the face, and limits the growth by assumption. A lack of deposition by the precursor alone, or a window's upper end, is therefore no sign that it's stable. In the other limit, if its carbon can also become graphite with no barrier, which may be too easy, the precursor alone first goes on depositing at 175 °C in rev-vdW-DF2. Only bare C atoms and chains become graphite, so any other fragments can jam the face, and delay that by over 100 K.", "rev-vdW-DF2": {"outcomes": {"50 to 200 °C": "no growth of Ir, with solid C favoured", "225 to 300 °C": "self-limited growth, with solid C favoured", "325 to 650 °C": "unlimited growth, with solid C favoured"}, "°C": [100, 150, 200, 250, 300, 350, 400], "Ir in a cycle": [0, 0, 0.055, 0.59, 2.8, 4.7, 11], "Ir from the precursor alone, with no sink for its carbon": [0, 0.015, 0, 0.018, 0.36, 2.4, 8.9], "Ir from the precursor alone, if its residues can form solids, and its carbon graphite, with no barrier": [0, 0.11, 1.5, 22, 220, 1600, 8200], "C left in broken ligands by its first dose": [6.7, 5.9, 7.4, 13, 13, 8.8, 6.8], "at_200_°C_where_the_cycles_give_no_growth": {"left_on_each_nm2": {"CH*": 6.5, "CCO*": 1.7, "CH3C(C)O*": 0.24, "CH2C*": 0.2}, "most_limiting_step": "CH2CH* + H* → C2H4*, in the dose and purge of HCHO. Its barrier on the bare face is 0.45 eV. Made ten times faster both ways, it raises the growth a few cycles later from 0.055 to 0.34, the most of 28 tried that pile up no residue. Over the last 20 of 200 more cycles the mean growth is 0.33 with that haste, and 0.055 without."}}, "r²SCAN+rVV10": {"outcomes": {"50 to 200 °C": "no growth of Ir, with solid C favoured", "225 to 350 °C": "self-limited growth, with solid C favoured", "375 to 650 °C": "unlimited growth, with solid C favoured"}, "°C": [100, 150, 200, 250, 300, 350, 400], "Ir in a cycle": [0, 0, 0.041, 0.48, 2.3, 4.0, 10], "Ir from the precursor alone, with no sink for its carbon": [0, 0.0058, 0, 0, 0.11, 0.95, 7.5], "Ir from the precursor alone, if its residues can form solids, and its carbon graphite, with no barrier": [0, 0.021, 0.37, 4.4, 47, 370, 2200], "C left in broken ligands by its first dose": [7.5, 6.3, 5.0, 8.2, 10, 9.7, 8.7], "at_200_°C_where_the_cycles_give_no_growth": {"left_on_each_nm2": {"CH*": 4.9, "CCO*": 1.9, "CH3C*": 1.4, "CO*": 1.2}, "most_limiting_step": "CO* → CO(g), in the dose and purge of HCHO. Its barrier on the bare face is 2.43 eV. Made ten times faster both ways, it raises the growth a few cycles later from 0.041 to 0.093, the most of 21 tried that pile up no residue. Over the last 20 of 200 more cycles the mean growth is 0.092 with that haste, and 0.041 without."}}, "optB88-vdW": {"outcomes": {"50 to 200 °C": "no growth of Ir, with solid C favoured", "225 to 325 °C": "self-limited growth, with solid C favoured", "350 to 650 °C": "unlimited growth, with solid C favoured"}, "°C": [100, 150, 200, 250, 300, 350, 400], "Ir in a cycle": [0, 0, 0.04, 0.63, 2.8, 4.2, 9.3], "Ir from the precursor alone, with no sink for its carbon": [0, 0.008, 0, 0.0073, 0.21, 1.9, 8.3], "Ir from the precursor alone, if its residues can form solids, and its carbon graphite, with no barrier": [0, 0.12, 2.1, 33, 340, 2400, 12000], "C left in broken ligands by its first dose": [7.3, 6.3, 11, 16, 16, 12, 5.7], "at_200_°C_where_the_cycles_give_no_growth": {"left_on_each_nm2": {"CH*": 3.4, "CH3C*": 1.4, "CH3C(C)O*": 1.4, "CH2C*": 0.88}, "most_limiting_step": "CO* → CO(g), in the dose and purge of HCHO. Its barrier on the bare face is 2.13 eV. Made ten times faster both ways, it raises the growth a few cycles later from 0.04 to 0.066, the most of 23 tried that pile up no residue. Over the last 20 of 200 more cycles the mean growth is 0.061 with that haste, and 0.04 without."}}, "RPBE": {"outcomes": {"50 to 650 °C": "no growth of Ir, with solid C favoured"}, "°C": [100, 150, 200, 250, 300, 350, 400], "Ir in a cycle": [0, 0, 0, 0, 0, 0, 0], "Ir from the precursor alone, with no sink for its carbon": [0, 0, 0, 0, 0, 0, 0], "Ir from the precursor alone, if its residues can form solids, and its carbon graphite, with no barrier": [0, 0.0072, 0.036, 0.32, 0.53, 0.47, 0.38], "C left in broken ligands by its first dose": [0, 0.23, 0.91, 0.76, 0.98, 0.93, 0.73], "at_400_°C_where_the_cycles_give_no_growth": {"left_on_each_nm2": {"C*": 1.9}, "most_limiting_step": "None was found within a few cycles, but making C2H2* → C2H2(g) ten times faster both ways helps later. Over the last 20 of 200 more cycles the mean growth is 0.003 with that haste, and 0.0011 without. No other step was followed so long."}}, "rev-vdW-DF2, if every adsorbate crowds every other": {"50 °C": "no growth of Ir", "75 to 200 °C": "no growth of Ir, with solid C favoured", "225 to 300 °C": "self-limited growth, with solid C favoured", "325 to 650 °C": "unlimited growth, with solid C favoured"}}, "one_simulated_cycle": {"about": "Cycle 6 of rev-vdW-DF2's simulation at 275 °C, on each nm². Only the largest amounts are given.", "doses": [{"dose": "Ir(acac)(CO)2", "gases_given_off_less_taken_up": {"CO(g)": 3.6, "Ir(acac)(CO)2(g)": -1.5, "H2(g)": 1.1, "C2H2(g)": 0.12}, "left_after_its_purge": {"CH*": 4.4, "CH3C(C)O*": 2.5, "CH2C*": 0.21, "CHC*": 0.17}}, {"dose": "HCHO", "gases_given_off_less_taken_up": {"CO(g)": 48000, "HCHO(g)": -48000, "H2(g)": 48000, "C2H4(g)": 2.0, "CH2CO(g)": 0.16, "CH4(g)": 0.042, "C2H2(g)": 0.04}, "left_after_its_purge": {"CH*": 4.2, "C*": 1.7}}]}, "simulated_window_up_to_400_°C": {"rev-vdW-DF2": "none", "r²SCAN+rVV10": "none", "optB88-vdW": "none", "RPBE": "none", "agreement": "No functional has one.", "rev-vdW-DF2, if every adsorbate crowds every other": "none", "self-limited growth, without the window's other conditions": {"rev-vdW-DF2": "225 to 300 °C", "r²SCAN+rVV10": "225 to 350 °C", "optB88-vdW": "225 to 325 °C", "RPBE": "none"}}}